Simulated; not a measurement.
{"formula": "Ca3Zn2Sn4", "space_group": "C2/m", "property": "surface energy and work function", "of": {"face": "(0 0 1)", "terminations": ["Ca, with ZnSn at 0.72 Å beneath it as cut", "Sn, with Ca at 0.63 Å beneath it as cut"]}, "method": {"name": "r²SCAN on a slab", "program": "dft", "known_error": "In our r²SCAN tests, work functions were 0.2 eV too low on average and up to 0.7 (37 faces of 16 crystals), and five elements' mean surface energies within 21% of measurement; compounds' are untested."}, "notes": ["The surface stress is rough: in our test on one face of a metal, it went from 0.8 to 1.9 N/m with the mesh and the thickness.", "The cut breaks 14.8 Ca–Sn (3.22 to 3.42 Å), 7.4 Ca–Ca (4.00 Å) and 3.7 Zn–Sn (2.72 Å) bonds per nm², for the two new faces together.", "The slab's two sides differ, so its energy and stress are their means, and any pair of numbers is in the order of the terminations.", "The slab is bare and stoichiometric. A learned potential (PET-OMat) chose its cut and starting positions, from which r²SCAN relaxed it, with its middle held. A reconstruction may have been missed, and no other thickness was tried.", "The values leave out spin–orbit coupling."], "structure": {"cell": {"a": 12.044, "b": 4.501, "c": 8.779, "beta": 103.82}, "sites": [["Ca", "2a", 0, 0, 0], ["Ca", "4i", 0.3809, 0, 0.3026], ["Zn", "4i", 0.2925, 0, 0.6142], ["Sn", "4i", 0.0789, 0, 0.3886], ["Sn", "4i", 0.2979, 0, 0.9261]], "relaxed_in": "r²SCAN", "starting_structure": "a calculated one from the Alexandria database", "slab": {"atoms": 18, "thickness_A": 17.1, "surface_cell": {"a": 4.5, "b": 6.43, "gamma": 110.5}}}, "values": {"mean_surface_energy_J_per_m2": 0.66, "work_function_eV": [3.09, 4.19], "mean_tensile_surface_stress_averaged_over_directions_N_per_m": 1.1, "outer_atoms_move_out_from_slab_middle_A": [{"Ca": -0.07}, {"Sn": 0.12}]}, "ground_state": {"method": "r²SCAN", "program": "dft", "energy_above_hull_meV_per_atom": 36, "magnetic_order": "none"}, "notes_on_the_results": {"notes": ["Another cut of this face gives 0.76 J/m²."]}, "run_times": {"this_property": ["The learned potential PET-OMat, first guess at the structure, which DFT may not use (9 atoms): 8 s on 4 vCPUs (AMD EPYC).", "The learned potential PET-OMat, screening and relaxations of candidate slabs, 3 runs (at most 112 atoms): from 31 s (1 face) to 5.2 min (16 faces) on 16 vCPUs (Intel Xeon), summing to 6.3 min.", "r²SCAN relaxation in a fixed cell, 4 runs (cell with vacuum): from 50 s (18 atoms, 64 k-points, 5 steps) to 3.4 min (36 atoms, 16 k-points, 8 steps) on 16 vCPUs (Intel Xeon), summing to 6.7 min.", "r²SCAN single point, 7 runs: from 27 s (9 atoms, 1,152 k-points) to 2.2 min (36 atoms, 36 k-points, cell with vacuum) on 16 vCPUs, summing to 6.1 min.", "Together these used 5.1 vCPU-hours.", "These runs were for 4 cuts of its faces together."]}}